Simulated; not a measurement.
{"formula": "Ti3Al", "space_group": "Pmmn", "property": "plasma frequency and Fermi velocity", "method": {"name": "r²SCAN", "program": "The DFT code and BoltzTraP2 26.3.1", "known_error": "In our tests on 28 metals, its plasma frequencies missed the measured ones by 13% in the median and were mostly too high, most of all in the magnets Fe and FeSn, at 1.7 and 2.6 times the measured."}, "notes": ["BoltzTraP2 interpolated the bands from 250 irreducible k-points. The sums over the Fermi surface are at 300 K, without spin–orbit coupling. The plasma frequency is Drude's, unscreened. All electrons are taken to have one mean free path λ, which isn't calculated. Correlations that make electrons heavier are left out.", "These are the figures of the magnetic order that is given, and can change much with that order."], "caution": "The crystal's structure or ground state is in some doubt; see the notes after the results.", "values": {"plasma_frequency_eV": 2.25, "rms_fermi_velocity_1e5_m_per_s": 2.02, "resistivity_times_mean_free_path_1e-16_ohm_m2": 21.1, "lowest_plasma_frequency_eV": 1.79, "highest_plasma_frequency_eV": 2.8, "resistivity_times_mean_free_path_along_best_axis_1e-16_ohm_m2": 14.7, "resistivity_times_mean_free_path_along_worst_axis_1e-16_ohm_m2": 31.8}, "structure": {"origin_choice": 2, "cell": {"a": 4.642, "b": 5.589, "c": 5.149}, "sites": [["Ti", "2a", 0.25, 0.25, 0.1387], ["Ti", "4e", 0.25, 0.0024, 0.6524], ["Al", "2b", 0.25, 0.75, 0.1644]], "relaxed_in": "r²SCAN", "starting_structure": "a calculated one from the Open Quantum Materials Database"}, "ground_state": {"method": "r²SCAN", "program": "dft", "energy_above_hull_meV_per_atom": 13, "magnetic_order": "antiferromagnetic"}, "notes_on_the_results": {"notes": ["The plasma frequency is 2.80 eV along b, 2.04 along a and 1.79 along c, with a root mean square of 2.25.", "The resistivity times λ is 14.7 × 10⁻¹⁶ Ω m² along b, 23.6 along a and 31.8 along c, with a harmonic mean of 21.1.", "The remaining notes are on the crystal's structure and ground state.", "The crystal lies 13 meV per atom above another structure of this formula, one from the Materials Project in space group P6_3/mmc.", "DFT often gives a metal weak moments that the real one lacks, so this one's may not be real."]}, "run_times": {"this_property": ["r²SCAN single point with band energies, 3 runs (8 atoms, 672 k-points, spin-polarised): from 29 s (bands at 250 k-points) to 36 s (bands at 320 k-points) on 16 vCPUs (AMD EPYC), summing to 98 s.", "BoltzTraP2, band interpolation and Boltzmann transport, 2 runs (8 atoms): 5 s (16 bands, 108 irreducible k-points) and 7 s (18 bands, 250 irreducible k-points) on 4 vCPUs (Intel Xeon).", "Together these used 27 vCPU-minutes."]}}